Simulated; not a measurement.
{"subject": "Diffusion of one Co adatom on Ir(111) under 3% of biaxial compression", "series": ["Adatoms on Ir(111) under 3% of biaxial compression, in which the adatom changes", "Co adatoms on Ir(111), under strain, in which the biaxial strain changes"], "substrate": "The cell has Ir₆₄ and one adatom, in 10.52 × 10.52 Å at 60°, and is 22.1 Å high. It was cut from the fcc crystal (a = 3.834 Å in r²SCAN+rVV10), with close-packed rows along x, and its lowest 32 atoms are held. The clean slab was relaxed in each semilocal method, also from one random shake, which found nothing lower by over 0.02 eV. No other reconstruction was tried, whatever the real face does.", "method": {"r²SCAN+rVV10": "Plane-wave PAW in the DFT code, with a cutoff of 570 eV (the middle of a smooth one), 3 × 3 k-points centred on Γ, Gaussian smearing of 0.15 eV extrapolated to zero, and a dipole correction. Spin is collinear, with a free moment. Each site and saddle is converged to 0.03 eV/Å on DFT's own forces, and each saddle's DFT curvature along its path is negative or nearly zero, unless a doubt says otherwise. Forces had an SCF tolerance of 1e-6 eV an atom, which is looser than the default. Each energy had the default, and the program's search for lower electronic states.", "PBEsol": "Converged in the same way at its own lattice constant (-0.1%), with a cutoff of 420 eV. Its points began at r²SCAN+rVV10's, and it had no search of its own for other sites or paths.", "RPBE": "Converged in the same way at its own lattice constant (+1.4%), with a cutoff of 420 eV. Its points began at r²SCAN+rVV10's, and it had no search of its own for other sites or paths.", "search": "The learned potential PET-OMat-S v1.0.0, corrected to this case's 13 r²SCAN+rVV10 points, proposed the structures. From 6 unlike places it found 2 sites and traced 1 path between sites, and 4 exchanges with one surface atom, of which DFT followed the lowest if it came within about 0.6 eV of the hops. Every energy here is DFT's, but which sites a saddle joins, and the stability of each point in other directions, rest on that corrected potential. An exchange that DFT didn't follow can still end far below the adatom's lowest site.", "left_out": "The energies have no zero-point or thermal part, and no spin–orbit coupling. The cell is neutral, and the surface has no defects but those named."}, "known_errors": ["No measurement on a strained, capped, alloyed or partly covered metal was compared. Against 87 measured barriers on flat faces, mostly of metals, r²SCAN+rVV10's median error is 26% (0.08 eV), more often too high than too low, which misses our mark of 20%. Between cases that share an adatom or a substrate and differ by over 0.1 eV, it has the right order in 169 of 186 pairs, with a mean error of 47% of the mean difference. The measurements have errors too, and those of different laboratories sometimes differ severalfold. On the 67 that all three have, the median errors are 25% in r²SCAN+rVV10, 26% in PBEsol and 19% in RPBE.", "Against 26 measured adsorption energies of metal atoms, nearly all on metals, r²SCAN+rVV10's median error is 26% (0.53 eV; always guessing the measured median gives 15%), and it binds too strongly in 21. That misses our mark of 10%.", "A harder search from other starts, begun on another potential, was made for 24 random cases of this sort. It changed none of 31 barriers by over 0.03 eV, and 2 more had a value in only one of the searches. Rearranged structures are only met by chance, and it met one over 0.1 eV below the usual search's lowest in 1 of those cases. In one its lowest site was 1.6 eV (20%) higher.", "In 15 random cases on flat metals, two more layers with a finer k-mesh and more vacuum changed barriers by a mean of 0.01 eV (2% of their mean size) and at most 0.03 eV, and adsorption energies by a mean of 0.04 eV (1% or less of their mean size) and at most 0.14 eV. In 1 case the larger cell gave no barrier. In one more the two cells' lowest sites were unlike structures, 2.8 eV apart.", "In 11 random cases on flat metals, a wider cell changed barriers by a mean of 0.01 eV (3% of their mean size) and at most 0.07 eV, and adsorption energies by a mean of 0.04 eV (1% of their mean size) and at most 0.11 eV. In one more the two cells' lowest sites were unlike structures, 1.1 eV apart."], "meanings": "An adsorption energy is from the clean slab and the free atom, and is negative where the atom binds. A barrier for hopping is the highest saddle on the lowest route that was found from the adatom's lowest site to a copy of it, less that site's energy. A structure counts as rearranged, and not as a site, if an atom of the slab has left its place, or if the adatom lies over 2 Å below where it would touch the slab from above (by covalent radii).", "energies_eV": {"barrier for hopping, in the easiest direction": {"r²SCAN+rVV10": 0.167, "PBEsol": 0.196, "RPBE": 0.162}, "adsorption energy": {"r²SCAN+rVV10": -3.941, "PBEsol": -4.413, "RPBE": -3.278}}, "agreement_between_methods": ["The barrier for hopping spans 0.034 eV among these 3 methods, or 19% of their mean size.", "The adsorption energy spans 1.135 eV among these 3 methods, or 29% of their mean size.", "They agree on the sign of each energy that more than one of them gives."], "rates_per_second": {"about": "At 25, 100, 250 and 400 °C, for crossing one copy of that saddle from the site that its barrier counts from, by transition-state theory with no tunnelling or recrossing. Every method takes r²SCAN+rVV10's prefactors, which treat the adatom alone, on a held slab, as a quantum harmonic oscillator. The prefactors haven't been checked against measurements, and an error of 0.1 eV in a barrier changes a rate 49-fold at 25 °C and 5.6-fold at 400 °C.", "hopping, in the easiest direction": {"prefactor": "2.1e12, 2.1e12, 2.1e12, 2.1e12 (from vibrations of 2.8, 2.8 and 6.8 THz at the site, and 3.9 and 6.7 THz across the saddle)", "note": "The barrier is under 3 kT from 400 °C in r²SCAN+rVV10 and RPBE. The motion is then no longer by separate hops, and the rate is only a scale.", "r²SCAN+rVV10": "3.1e9, 1.2e10, 5.1e10, 1.2e11", "PBEsol": "1.0e9, 4.7e9, 2.7e10, 7.1e10", "RPBE": "3.8e9, 1.3e10, 5.7e10, 1.3e11", "fastest_over_slowest": "3.8, 2.9, 2.1, 1.8"}}, "routes_in_r²SCAN+rVV10": {"barrier for hopping, in the easiest direction": "Routes of this height span the whole plane. On the corrected potential one of them has 2 moves, of 1.5 and 1.5 Å, and advances by (-2.6, 0.0) Å."}, "sites_and_saddles_in_r²SCAN+rVV10": {"lowest site": {"place": "an fcc hollow (above no atom of the second layer)", "nearest_neighbours_A": "3 Ir at 2.46", "height_over_the_clean_slab's_outermost_atom_A": 1.95, "most_displaced_atom_of_the_slab": "Ir, by 0.05 Å", "adatom's_Bader_charge_e": 0.5, "adatom's_Hirshfeld_moment_muB": 2.18, "cell's_moment_muB": 2.1, "change_in_the_work_function_eV": -0.83, "atoms_around_the_adatom_A": "Co 0.00 0.00 0.00; Ir 0.00 1.55 -1.91; Ir -1.34 -0.77 -1.91; Ir 1.34 -0.77 -1.91; Ir -2.64 1.52 -1.95; Ir 2.64 1.52 -1.95; Ir 0.00 -3.05 -1.95"}, "saddle of the hop": {"energy_over_the_lowest_site_eV": 0.167, "place": "a bridge", "nearest_neighbours_A": "2 Ir at 2.40", "height_over_the_clean_slab's_outermost_atom_A": 1.99, "most_displaced_atom_of_the_slab": "Ir, by 0.04 Å", "adatom's_Bader_charge_e": 0.51, "adatom's_Hirshfeld_moment_muB": 2.24, "cell's_moment_muB": 2.1, "change_in_the_work_function_eV": -0.87, "adatom's_rough_share_of_the_motion_along_the_path": 0.98, "atoms_around_the_adatom_A": "Co 0.00 0.00 0.00; Ir -1.35 0.04 -1.98; Ir 1.35 0.04 -1.98; Ir 0.00 -2.24 -1.95; Ir 0.00 2.32 -1.95; Ir -2.64 -2.25 -1.99; Ir 2.64 -2.25 -1.99; Ir -2.64 2.32 -1.99; Ir 2.64 2.32 -1.99"}, "other site 1": {"energy_over_the_lowest_site_eV": 0.002, "place": "an hcp hollow (above an atom of the second layer)", "nearest_neighbours_A": "1 Ir at 2.45, 2 Ir at 2.46", "height_over_the_clean_slab's_outermost_atom_A": 1.94, "most_displaced_atom_of_the_slab": "Ir, by 0.05 Å", "adatom's_Bader_charge_e": 0.51, "adatom's_Hirshfeld_moment_muB": 2.2, "cell's_moment_muB": 2.19, "change_in_the_work_function_eV": -0.81, "atoms_around_the_adatom_A": "Co 0.00 0.00 0.00; Ir -1.34 0.77 -1.90; Ir 1.34 0.77 -1.90; Ir 0.00 -1.55 -1.90; Ir 0.00 3.05 -1.93; Ir -2.64 -1.52 -1.93; Ir 2.64 -1.52 -1.93; Ir 0.00 0.00 -4.15"}}, "clean_surface": {"work_function_eV": {"r²SCAN+rVV10": 5.63, "PBEsol": 5.61, "RPBE": 5.35}, "top_layer's_d_band_centre_from_the_Fermi_level_eV": {"r²SCAN+rVV10": {"Ir": -2.58}}}, "free_atom": {"moment_muB": {"r²SCAN+rVV10": 3.0, "PBEsol": 3.0, "RPBE": 3.0}}, "run_times": ["r²SCAN+rVV10 relaxation of a bulk metal in the DFT code (1 atoms): 12 s on 8 vCPUs (AMD EPYC).", "r²SCAN+rVV10 relaxation of a clean slab (64 atoms): 561 s on 16 vCPUs (AMD EPYC).", "search for sites and paths on the learned potential PET-OMat-S v1.0.0 (65 atoms): 127 s on 8 vCPUs (AMD EPYC).", "r²SCAN+rVV10 single points that steer the search in the DFT code, 3 runs (65 atoms): 284 to 367 s each on 16 vCPUs (AMD EPYC).", "search for sites and paths on the learned potential PET-OMat-S v1.0.0, corrected to the DFT points so far, 2 runs (65 atoms): 105 to 153 s each on 8 vCPUs (AMD EPYC).", "r²SCAN+rVV10 points that settle a minimum, and its search for lower states, in the DFT code, 2 runs (65 atoms): 679 to 1,356 s each on 16 vCPUs (Intel Xeon).", "r²SCAN+rVV10 points that settle a saddle, and its search for lower states, in the DFT code (65 atoms): 1,397 s on 16 vCPUs (Intel Xeon).", "r²SCAN+rVV10 single point of a clean slab, with the search for lower states, in the DFT code (64 atoms): 1,066 s on 16 vCPUs (Intel Xeon).", "r²SCAN+rVV10 states of a free atom in the DFT code (1 atoms): 275 s on 8 vCPUs (AMD EPYC).", "r²SCAN+rVV10 single points for the adatom's vibrations in the DFT code, 2 runs (65 atoms): 1,208 to 1,742 s each on 16 vCPUs (AMD EPYC, Intel Xeon).", "PBEsol relaxation of a bulk metal in the DFT code (1 atoms): 8 s on 8 vCPUs (AMD EPYC).", "PBEsol relaxation of a clean slab, 2 runs (64 atoms): 25 to 259 s each on 16 vCPUs (AMD EPYC, Intel Xeon).", "PBEsol single point of a clean slab, with the search for lower states, in the DFT code (64 atoms): 249 s on 16 vCPUs (Intel Xeon).", "PBEsol states of a free atom in the DFT code (1 atoms): 26 s on 8 vCPUs (AMD EPYC).", "PBEsol points that settle a minimum, and its search for lower states, in the DFT code, 2 runs (65 atoms): 510 to 718 s each on 16 vCPUs (AMD EPYC, Intel Xeon).", "PBEsol points that settle a saddle, and its search for lower states, in the DFT code (65 atoms): 976 s on 16 vCPUs (Intel Xeon).", "RPBE relaxation of a bulk metal in the DFT code (1 atoms): 9 s on 8 vCPUs (AMD EPYC).", "RPBE relaxation of a clean slab, 2 runs (64 atoms): 38 to 451 s each on 16 vCPUs (Intel Xeon).", "RPBE single point of a clean slab, with the search for lower states, in the DFT code (64 atoms): 300 s on 16 vCPUs (AMD EPYC).", "RPBE states of a free atom in the DFT code (1 atoms): 30 s on 8 vCPUs (AMD EPYC).", "RPBE points that settle a minimum, and its search for lower states, in the DFT code, 2 runs (65 atoms): 231 to 284 s each on 16 vCPUs (AMD EPYC).", "RPBE points that settle a saddle, and its search for lower states, in the DFT code (65 atoms): 331 s on 16 vCPUs (AMD EPYC)."]}